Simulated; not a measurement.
{"formula": "EuPdF6", "space_group": "R-3", "property": "magnetic ground state among collinear orders", "method": {"name": "r²SCAN", "program": "dft", "known_error": "On compounds whose moments are Eu's in our tests, it told rightly whether a magnet has a net moment or is an antiferromagnet in 40 of 65, gave a net moment to 25 of the 51 antiferromagnets, and gave moments to all 6 that have no magnetic order. Its competing phases and elements may have used any of our builds. Put on one zero, their energies agreed within 0.13 meV per atom in nine of ten, but about one magnetic run in fifty ended in another state."}, "notes": ["The moments are spins alone, and a site's is that within a sphere whose radius is about 0.4 of its atom's shortest bond.", "r²SCAN puts Eu's filled 4f levels too high, which narrows the gap of a compound of divalent Eu or closes it, and its volume can be 5% too small. It also binds trivalent Eu too weakly, by about 0.6 eV for each Eu atom beyond its usual error, in our test against measurement.", "Beside the open 4f shell of trivalent Ce, Eu or Yb, the gap in r²SCAN usually opens at the 4f levels, and was 4 to 8 times too narrow in our tests on five oxides."], "caution": "Some of these results are doubtful; see the notes after them.", "values": {"magnetic_order": "ferromagnetic", "kind_of_order_is_decided_in_this_method": true, "net_moment_μB_per_formula_unit": 7.0, "magnetisation_T": 0.65, "site_moments_μB": {"Eu": 6.02, "Pd": 0.54, "F": [0.05, 0.0]}, "list_of_orders_from_another_structure_or_filling": [{"order": "parallel spins", "energy_meV_per_magnetic_atom": 0}, {"order": "spins opposed in half of the Pd–Pd pairs at 5.54 Å, none of the Eu–Eu pairs at 5.84 Å and 1/4 of the Eu–Pd pairs at 4.02 Å", "energy_meV_per_magnetic_atom": 18.1}, {"order": "spins opposed in 2/3 of the Pd–Pd pairs at 5.54 Å, 2/3 of the Eu–Eu pairs at 5.84 Å and 1/3 of the Eu–Pd pairs at 4.02 Å", "energy_meV_per_magnetic_atom": 21}]}, "structure": {"cell": {"a": 5.346, "c": 15.156}, "sites": [["Eu", "3a", 0, 0, 0], ["Pd", "3b", 0, 0, 0.5], ["F", "18f", 0.0269, 0.372, 0.2452]], "relaxed_in": "r²SCAN", "starting_structure": "a calculated one, made by putting other elements into a structure from the Materials Project or the Crystallography Open Database and relaxing it with the learned potential PET-OMat"}, "ground_state": {"method": "r²SCAN", "program": "dft", "energy_above_hull_meV_per_atom": 90}, "notes_on_the_results": {"notes": ["By their coarse meshes of k-points, the list's energies can be several meV off.", "The runs in the list of orders had another structure, spin state or filling of the orbitals than the ground state, so their energies don't measure the coupling of its spins.", "Its Eu has a moment of about 6 μB, which marks it as trivalent, or nearly so. The real trivalent ion has no moment in its ground state, since its orbital moment, which is left out here, cancels its spin. r²SCAN also puts its one empty majority-spin 4f level at or just above the Fermi level, which closes any real gap or makes it far too narrow.", "This is the lowest state found from 14 collinear starts. The list's distances and energies, per Eu or Pd atom, are from rougher runs with fewer k-points, on the structure to which parallel spins first relaxed. With the two compared states relaxed and with the full k-points, the best other state (spins opposed in 2/3 of the Pd–Pd pairs at 5.54 Å, 2/3 of Eu–Eu at 5.84 Å and 2/3 of Eu–Pd at 4.02 Å) lies 3.8 meV per Eu or Pd atom higher. The list leaves out further states, from +29 up.", "Parallel spins gain 52 meV per Eu or Pd atom by a distortion that changes the crystal's symmetry, to which an opposed order led, and the comparison allows for that. Much of that gain may come from another filling of the f orbitals, and not from the atoms' moves.", "A distortion to a lower symmetry strains the crystal by up to 2.5% and shifts atoms by up to 0.07 Å, which is averaged out in the structure that is given. Before that averaging, Pd has 6 F (4 at 1.95 and 2 at 2.10 Å); Eu has 6 F (2 at 2.20 and 4 at 2.30 Å)."]}}